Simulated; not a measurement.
{"formula": "ScRhGaAl4", "space_group": "P4/mmm", "property": "optical response and colour of a metal", "method": {"name": "r²SCAN", "program": "dft", "known_error": "In our tests on 21 metals, its reflectance near 633 nm missed the measured one by 4 percentage points in the median, but by 19 to 28 in copper, TiN and AuAl₂, and in an earlier test by 38 in VN."}, "notes": ["The spectrum is that of independent particles, without local fields or spin–orbit coupling. The free electrons' damping isn't calculated, but taken as 0.1 eV. The transitions between bands are smeared by 0.1 eV, and their lifetimes, which would smooth peaks and dips, are left out.", "A reflectance is a flat surface's at normal incidence, and the colour is that of its mirror reflection in daylight. They and ε are means over polarisations. The film is free-standing and has that mean ε, and the sunlight is AM1.5G. The sphere is far smaller than the wavelength, and a value for a range is a mean over photon energy.", "The lowest plasmon is taken as the first energy at which ε₁ rises through zero with an ε₂ under 2, or under 5 if that zero is sharp. The strongest peak of energy loss can lie far higher. Over 8 eV ε₁ often grazes zero, so the plasmon can be many eV wide, and another zero could have counted. Its energy hasn't been tested against measurement."], "values": {"unscreened_plasma_energy_of_free_electrons_eV": 4.86, "least_unscreened_plasma_energy_over_polarisations_eV": 4.04, "polarisation_of_plasmon_and_onset": "across c", "lowest_plasmon_eV": 16.09, "interband_onset_eV": null, "reflectance_percent": {"450 nm": 50, "550 nm": 52, "633 nm": 53, "650 nm": 53}, "permittivity_at_633_nm": {"ε1": 4.4, "ε2": 21}, "interband_ε2": {"0.5 eV": 25, "0.75 eV": 20, "1 eV": 17, "1.25 eV": 17, "1.5 eV": 19, "2 eV": 21, "3 eV": 16, "5 eV": 11}, "colour_CIELAB": {"L*": 77, "a*": 0, "b*": 2, "C*": 2}, "sunlight_absorbed_by_an_opaque_piece_percent": 46, "daylight_through_a_10_nm_film_percent": 23, "width_of_hyperbolic_range_eV": 0.0, "absorption_of_a_small_sphere_in_water_um2_per_um3": {"400 to 700 nm": 13, "700 to 1350 nm": 6.4}, "mean_interband_ε2_from_800_to_2500_nm": 19}, "structure": {"cell": {"a": 4.186, "c": 6.688}, "sites": [["Sc", "1a", 0, 0, 0], ["Rh", "1b", 0, 0, 0.5], ["Ga", "1c", 0.5, 0.5, 0], ["Al", "4i", 0, 0.5, 0.2972]], "relaxed_in": "r²SCAN", "starting_structure": "a calculated one from the Open Quantum Materials Database"}, "ground_state": {"method": "r²SCAN", "program": "dft", "energy_above_hull_meV_per_atom": 0, "magnetic_order": "none"}, "notes_on_the_results": {"notes": ["The free electrons' plasma energy is 4.86 eV (5.2 across c and 4.0 along c). The plasmon is given for light polarised across c, where the crystal conducts best. That polarisation's ε₁ first rises through zero at 1.19 eV, but with an ε₂ of 16 that is too damped to count as a plasmon. The lowest zero that is sharp, or has little loss, is the plasmon at 16.09 eV.", "Up to 8 eV, the mean ε₂ of the transitions between bands has local peaks of 21 at 1.9 eV and 15 at 4.4 eV. For light polarised across c, the ε₂ of the transitions between bands is already over 1 at 0.3 eV, the lowest energy that is looked at, so no onset is given. A clear window, in which it stays under 1 just above the plasmon, is looked for only where the plasmon lies under 5 eV.", "At 633 nm, depending on the polarisation, it reflects 53% across c and 51% along c, a contrast of 2 points.", "The absorption of a small sphere of it in water has no strong, clear peak between 0.5 and 5 eV, but rises to 50 μm² per μm³ by 5 eV. The sphere's plasmon needs ε₁ near −3.5 and a small ε₂.", "From 3.66 eV to 4.38 eV, ε₁ is negative for one polarisation and positive for another, and that is the widest of several such stretches. But to count as hyperbolic it has to be larger in size than ε₂ in both, and no such range is 0.05 eV wide. Within that stretch it comes nearest at 4.08 eV, where ε is 3.5 + 13i across c and −4.3 + 11i along c."]}, "run_times": {"this_property": ["r²SCAN single point with independent-particle optics (7 atoms, 512 k-points, 74 bands, k·p interpolation between the k-points): 37 s on 4 vCPUs (AMD EPYC)."]}}